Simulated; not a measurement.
{"formula": "NaHoSe2", "space_group": "R-3m", "property": "Bader charges", "method": {"name": "r²SCAN+rVV10, with Bader's analysis of the density", "program": "our DFT code", "known_error": "In our tests on ten compounds of lanthanides with 4f in the core, our DFT code's charge on the lanthanide was 0.03 to 0.08 e higher than VASP's, and no other element's differed by more."}, "notes": ["A Bader charge is not an oxidation state: in a salt it's usually smaller, and in an alloy it also counts how the atoms share the space.", "Our own script averages the atoms' charges, and gives any maximum of the density on a bond between two like atoms of a non-metal or metalloid to those atoms.", "The remaining notes are on the crystal's structure and ground state.", "Ho is calculated as trivalent, with its 4f electrons held in the core, so their moment and levels are left out. Its PAW file is pslibrary's, regenerated with an added f projector that was set by agreement with VASP.", "The gap in r²SCAN+rVV10 is usually too narrow, but the 4f levels that are left out, above all Pr's and Tb's, can really lie inside a wide gap, and make the real one narrower still."], "values": {"mean_charges_e": {"Na": 0.86, "Ho": 1.9, "Se": -1.38}, "mean_basin_volumes_Å3": {"Na": 9.4, "Ho": 15.8, "Se": 36.9}}, "structure": {"cell": {"a": 4.085, "c": 20.578}, "sites": [["Na", "3a", 0, 0, 0], ["Ho", "3b", 0, 0, 0.5], ["Se", "6c", 0, 0, 0.2439]], "relaxed_in": "r²SCAN+rVV10", "starting_structure": "a calculated one from the Materials Project"}, "ground_state": {"method": "r²SCAN+rVV10", "program": "our DFT code", "energy_above_hull_meV_per_atom": 0, "magnetic_order_without_4f_moments": "none"}, "run_times": {"this_property": ["Our DFT code, r²SCAN+rVV10 single point with Bader charges (4 atoms, 400 k-points): 8 s on 4 vCPUs (AMD EPYC)."]}}